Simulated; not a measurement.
{"film": "amorphous In–Ga–Zn oxide (In:Ga:Zn = 1:4:1)", "defect": "one added H", "method": "Plane-wave PAW DFT in VASP 6.6.1, with the potentials In_d, Ga_d_GW, Zn, O and H, at 450 eV, in a periodic amorphous cell of about 72 metal atoms, made self-consistent at the one k-point (¼, ¼, ¼). Each run begins with a rough one in PBEsol, which in a charged cell gives a BRMIX warning, as it starts from neutral atoms. Every run is a single point at a structure that r²SCAN relaxed in our DFT code, in a cell that a learned potential had quenched. A defect's structure is a minimum from a search about one site. It needn't be the lowest there, nor its charge the stable one. The cell has one defect for about 100 O, and a uniform background cancels any charge. Its O are matched to the perfect film's by the least movement, which also names any vacant site, and a distance from the defect is from the nearest of that site and its H. r²SCAN and LAK are meta-GGAs, and HSE06 is a screened hybrid. A shift is a core electron's binding energy, as XPS sees it, less its element's mean in the perfect cell. An initial-state shift has no hole, and is that of the depth of r²SCAN's 1s level, for the metals too. A shift with the hole comes from the cost in total energy of taking an electron from one atom's O 1s, In 3d, Ga 2p or Zn 2p shell and out of the cell, while the valence electrons relax, without spin, and the atoms and the other core electrons are held. That cost less the 1s level's depth is set against its mean over eight O, or two atoms of that metal, drawn at random from the perfect cell, and the difference is added to the initial-state shift. A defect's cell is aligned with the perfect one on the levels of the half of the atoms that lie furthest from the defect. The atoms described are any hydroxyl's O, the nearest metal to any H on metal and, where electrons are trapped, the nearby metal or pair of metals whose spheres gain most s electrons in r²SCAN. Beside an H, those must also match the metals that hold the electrons in our DFT code. If that leaves no O or no metal, the most changed one is added, which is that within 4 Å whose 1s level the defect moves most, up or down. In, Ga and Zn count as bonded to O within 2.65, 2.35 and 2.5 Å, and to H within 2.45, 2.2 and 2.25, and H to O within 1.3.", "film's_making": "The film is modelled by 8 cubic, periodic and stoichiometric cells of 174 atoms, with no surface and no hydrogen of their own. A learned potential cooled each from a melt, at 10 K/ps from 1,900 to 700 K, at no pressure. r²SCAN relaxed the cells to zero pressure, though a cube keeps a shear stress of about 1 GPa, and aged them: it put a vacancy (neutral, and +2) or a proton at each O, or a hydride beside each metal atom, relaxed, undid that and relaxed again, and kept any form that was over 0.04 eV lower with no O–O or metal–metal bond. A wider search can still find lower ones. A sputtered or ALD film isn't made so, and its structure may differ.", "known_errors": "An initial-state shift can have the wrong sign beside a defect: in our first 450 or so defects, r²SCAN's hole added 0.4 to 1.0 eV at a hydroxyl, and took 0.3 to 1.0 eV from a metal with trapped electrons, 0.2 ± 0.1 from a hydride's metal and 0.1 ± 0.2 from an O beside a vacancy. Beside a charged defect that was alone, with no free carriers, the shifts would be roughly 0.2 eV higher for each positive charge and lower for each negative one, which can be 100% of them, and that isn't added. The few drawn atoms leave the zero of the shifts with a hole unsure by about 0.04 eV, or 8% of a shift of 0.5 eV. In five defects' cells, a cutoff of 600 eV or four k-points moved r²SCAN's shifts by at most 0.01 eV, or 2% of their mean size. Between gases, such shifts were within about 5% of those of PySCF with all electrons, though each metal had only two or three gases. No larger cell was tried, and no second code has repeated a film.", "lab_check": "Against hydroxyls' measured O 1s shifts in eight crystalline hydroxides and oxyhydroxides, r²SCAN's were 14% (0.16 eV) off on average, mostly too small, which passes our bar of 25%. LAK's and HSE06's were 12% off. In amorphous InGaZnO₄, ZnGa₂O₄ and ZnAl₂O₄, seven separations of O 1s from a metal's line, less the same in that metal's own oxide, were 92% (0.23 eV) off in r²SCAN, which misses that bar, though the sources themselves scatter by 0.1 to 0.3 eV. The shifts of metal–metal bonds in GaSe and InSe had the right sign and were 33% too small, but are too few for a test. No shift at a vacancy or a hydride was checked.", "series": "XPS shifts: added H atoms in amorphous In–Ga–Zn oxide (In:Ga:Zn = 1:4:1)", "cell": {"name": "cell 1, site 78", "atoms_with_no_defect": "In12 Ga48 Zn12 O102", "side_Å": 12.91, "film's_density_g/cm³": 5.53}, "charge": "−1", "hydrogen_is": "H on metal", "atoms_within_4_Å_of_the_defect_or_described_below,_by_their_numbers_in_this_cell,_xyz_in_Å": "H 174: 0.00 0.00 0.00; Ga 40: 0.89 1.21 -0.44; Zn 70: -1.62 -0.90 1.70; O 165: 2.30 -1.01 0.07; O 86: -2.61 -0.14 0.16; Ga 47: 1.09 -2.42 0.30; O 156: -0.50 -2.32 1.24; O 147: -0.50 2.61 -0.52; O 105: 0.52 1.15 -2.43; O 117: -1.23 0.95 2.32; O 149: 1.54 2.05 1.17; In 10: -2.05 1.91 0.53; O 100: 0.45 -2.85 -1.48; O 162: 2.64 1.45 -1.28; In 3: 0.71 1.29 2.99; Ga 17: -2.90 -0.88 -1.49; Ga 28: -0.73 0.40 -3.49; Ga 19: 3.25 -0.49 1.58; O 84: -2.41 0.27 -2.81; Zn 69: 3.44 -0.51 -1.45; O 113: 2.29 -0.06 3.09", "about_this_form": ["This form came from a search for H on metal, which usually isn't the lowest at this charge: in r²SCAN a hydroxyl beside a metal–metal bond is often lower."], "atoms": [{"line": "O 1s of atom 165", "is": "the most changed O within 4 Å", "neighbours_(and_how_many_O_each_metal_has)": "Ga at 1.85 Å (4 O), Ga at 1.87 Å (4 O), Zn at 1.97 Å (5 O)", "from_the_defect_Å": 2.51, "in_the_perfect_film": "Ga at 1.94 Å (4 O), Ga at 1.95 Å (4 O), Ga at 2.06 Å (5 O), Zn at 2.31 Å (5 O)", "moved_from_there_Å": 0.53, "initial-state_shift_in_r²SCAN_eV": 0.24, "of_which_the_change_from_the_perfect_film_eV": -1.08, "shift_with_the_hole_eV": {"r²SCAN": 0.29, "LAK": 0.26, "HSE06": 0.28}}, {"line": "Ga 2p of atom 40", "is": "the nearest metal to an H on metal", "neighbours": "O at 1.93, 1.95, 1.98 and 2.02 Å; H at 1.56 Å; nearest metal Ga at 3.01 Å", "from_the_defect_Å": 1.56, "in_the_perfect_film": "O at 1.88, 1.90, 1.92, 1.99 and 2.06 Å; nearest metal Ga at 3.00 Å", "moved_from_there_Å": 0.25, "initial-state_shift_in_r²SCAN_eV": -0.19, "of_which_the_change_from_the_perfect_film_eV": -0.76, "shift_with_the_hole_eV": {"r²SCAN": -0.34, "LAK": -0.3, "HSE06": -0.37}}], "other_atoms_within_4_Å": {"columns": "the atom (and its neighbours), its distance from the defect in Å, its initial-state shift in r²SCAN, and the change in that from the perfect film, in eV", "rows": ["Zn 70 (4 O) 2.51 -0.15 0.09", "O 86 (InGaZn2) 2.62 0.14 0.06", "Ga 47 (4 O) 2.67 0.03 -0.22", "O 156 (GaZn2) 2.68 -0.16 -0.03", "O 147 (InGa2) 2.71 -0.32 -0.48", "O 105 (Ga3) 2.73 -0.22 -0.21", "O 117 (In2Zn2, was In2Zn) 2.79 0.08 0.07", "O 149 (InGa2) 2.82 -0.45 -0.30", "In 10 (5 O) 2.85 0.23 -0.01", "O 100 (Ga3) 3.24 0.85 -0.09", "O 162 (Ga3Zn) 3.27 0.00 -0.25", "In 3 (5 O) 3.33 0.13 0.01", "Ga 17 (4 O) 3.38 0.10 0.10", "Ga 28 (4 O) 3.59 -0.07 -0.09", "Ga 19 (4 O) 3.65 -0.04 -0.36", "O 84 (InGa2) 3.71 0.32 0.07", "Zn 69 (5 O) 3.77 0.03 -0.60", "O 113 (InGa2) 3.85 0.22 0.02"]}, "initial-state_shifts_in_r²SCAN_of_the_cell's_102_O": {"mean_change_from_the_perfect_film_of_the_11_within_4_Å_eV": -0.2, "greatest_eV": {"here": 0.85, "at_the_same_sites_in_the_perfect_film": 1.32}, "number_over_+0.8_eV": {"here": 1, "at_the_same_sites_in_the_perfect_film": 2}}, "rough_addition_to_the_shifts_beside_the_defect_if_it_were_alone,_with_no_background_or_free_carriers,_as_a_point_charge_in_the_film's_calculated_static_permittivity_eV": -0.22, "mean_seconds_for_one_hole_on_16_vCPUs,_with_the_last_two_starting_from_r²SCAN's_orbitals": {"the start in PBEsol": 332, "r²SCAN": 529, "LAK": 514, "HSE06": 3783}, "run_times": ["r²SCAN ground state, with core levels and field gradients, in VASP, 2 runs (174 to 175 atoms): 453 to 896 s each on 16 vCPUs (AMD EPYC).", "single points with a core hole in r²SCAN, then LAK, then HSE06, in VASP, 2 runs (175 atoms): 4,687 to 5,633 s each on 16 vCPUs (AMD EPYC).", "LAK ground state, with core levels and field gradients, in VASP (175 atoms): 984 s on 16 vCPUs (AMD EPYC).", "HSE06 ground state, with core levels and field gradients, in VASP (175 atoms): 5,033 s on 16 vCPUs (Intel Xeon)."]}